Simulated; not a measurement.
{"film": "amorphous Ga–Zn oxide (Ga:Zn = 1:5)", "defect": "an oxygen vacancy", "method": "Plane-wave PAW DFT in VASP 6.6.1, with the potentials In_d, Ga_d_GW, Zn, O and H, at 450 eV, in a periodic amorphous cell of about 72 metal atoms, made self-consistent at the one k-point (¼, ¼, ¼). Each run begins with a rough one in PBEsol, which in a charged cell gives a BRMIX warning, as it starts from neutral atoms. Every run is a single point at a structure that r²SCAN relaxed in our DFT code, in a cell that a learned potential had quenched. A defect's structure is a minimum from a search about one site. It needn't be the lowest there, nor its charge the stable one. The cell has one defect for about 100 O, and a uniform background cancels any charge. Its O are matched to the perfect film's by the least movement, which also names any vacant site, and a distance from the defect is from the nearest of that site and its H. r²SCAN and LAK are meta-GGAs, and HSE06 is a screened hybrid. A shift is a core electron's binding energy, as XPS sees it, less its element's mean in the perfect cell. An initial-state shift has no hole, and is that of the depth of r²SCAN's 1s level, for the metals too. A shift with the hole comes from the cost in total energy of taking an electron from one atom's O 1s, In 3d, Ga 2p or Zn 2p shell and out of the cell, while the valence electrons relax, without spin, and the atoms and the other core electrons are held. That cost less the 1s level's depth is set against its mean over eight O, or two atoms of that metal, drawn at random from the perfect cell, and the difference is added to the initial-state shift. A defect's cell is aligned with the perfect one on the levels of the half of the atoms that lie furthest from the defect. The atoms described are any hydroxyl's O, the nearest metal to any H on metal and, where electrons are trapped, the nearby metal or pair of metals whose spheres gain most s electrons in r²SCAN. Beside an H, those must also match the metals that hold the electrons in our DFT code. If that leaves no O or no metal, the most changed one is added, which is that within 4 Å whose 1s level the defect moves most, up or down. In, Ga and Zn count as bonded to O within 2.65, 2.35 and 2.5 Å, and to H within 2.45, 2.2 and 2.25, and H to O within 1.3.", "film's_making": "The film is modelled by 7 cubic, periodic and stoichiometric cells of 150 atoms, with no surface and no hydrogen of their own. A learned potential cooled each from a melt, at 30 K/ps from 1,900 to 700 K, at no pressure. Most compositions were cooled more slowly, but those like this one then tend to crystallise. 1 more of this film's cells was dropped for beginning to crystallise. r²SCAN relaxed the cells to zero pressure, though a cube keeps a shear stress of about 1 GPa, and aged them: it put a vacancy (neutral, and +2) or a proton at each O, or a hydride beside each metal atom, relaxed, undid that and relaxed again, and kept any form that was over 0.04 eV lower with no O–O or metal–metal bond. A wider search can still find lower ones. A sputtered or ALD film isn't made so, and its structure may differ.", "known_errors": "An initial-state shift can have the wrong sign beside a defect: in our first 450 or so defects, r²SCAN's hole added 0.4 to 1.0 eV at a hydroxyl, and took 0.3 to 1.0 eV from a metal with trapped electrons, 0.2 ± 0.1 from a hydride's metal and 0.1 ± 0.2 from an O beside a vacancy. Beside a charged defect that was alone, with no free carriers, the shifts would be roughly 0.2 eV higher for each positive charge and lower for each negative one, which can be 100% of them, and that isn't added. The few drawn atoms leave the zero of the shifts with a hole unsure by about 0.04 eV, or 8% of a shift of 0.5 eV. In five defects' cells, a cutoff of 600 eV or four k-points moved r²SCAN's shifts by at most 0.01 eV, or 2% of their mean size. Between gases, such shifts were within about 5% of those of PySCF with all electrons, though each metal had only two or three gases. No larger cell was tried, and no second code has repeated a film.", "lab_check": "Against hydroxyls' measured O 1s shifts in eight crystalline hydroxides and oxyhydroxides, r²SCAN's were 14% (0.16 eV) off on average, mostly too small, which passes our bar of 25%. LAK's and HSE06's were 12% off. In amorphous InGaZnO₄, ZnGa₂O₄ and ZnAl₂O₄, seven separations of O 1s from a metal's line, less the same in that metal's own oxide, were 92% (0.23 eV) off in r²SCAN, which misses that bar, though the sources themselves scatter by 0.1 to 0.3 eV. The shifts of metal–metal bonds in GaSe and InSe had the right sign and were 33% too small, but are too few for a test. No shift at a vacancy or a hydride was checked.", "series": "XPS shifts: oxygen vacancies in amorphous Ga–Zn oxide (Ga:Zn = 1:5)", "cell": {"name": "cell 1, site 76", "atoms_with_no_defect": "Ga12 Zn60 O78", "side_Å": 12.43, "film's_density_g/cm³": 5.27}, "charge": "0", "metals_about_the_vacant_site_in_the_perfect_film": "Zn4", "atoms_within_4_Å_of_the_defect_or_described_below,_by_their_numbers_in_this_cell,_xyz_in_Å": "the vacant site: 0.00 0.00 0.00; Zn 45: -0.89 -0.59 -0.85; Zn 30: -0.20 1.74 -0.73; Zn 66: -1.06 -0.45 1.53; O 131: 0.00 -1.76 -2.12; O 74: -0.48 2.80 0.85; O 123: 0.21 -1.78 2.45; O 144: 2.81 -0.96 1.06; O 101: -2.36 -1.94 -0.88; O 103: 1.40 2.52 -1.53; O 116: -2.32 1.81 -1.42; O 87: -1.13 0.91 2.94; Ga 11: 0.07 2.23 2.45; Zn 21: 1.78 -2.32 -1.84; Zn 47: 1.82 -2.50 1.57; O 146: 1.62 1.31 2.89; O 111: -2.64 -1.42 2.07; Zn 16: -3.30 1.73 0.21; Zn 15: -1.05 -3.31 -1.44; Zn 61: 0.67 -0.32 3.71; Zn 56: 3.76 -0.35 -0.37", "atoms": [{"line": "O 1s of atom 144", "is": "the most changed O within 4 Å", "neighbours_(and_how_many_O_each_metal_has)": "Zn at 1.83 Å (4 O), Zn at 1.90 Å (4 O), Zn at 1.90 Å (4 O)", "from_the_defect_Å": 3.15, "in_the_perfect_film": "Zn at 1.89 Å (4 O), Zn at 1.97 Å (4 O), Zn at 2.01 Å (4 O), Zn at 2.06 Å (5 O)", "moved_from_there_Å": 0.28, "initial-state_shift_in_r²SCAN_eV": -0.82, "of_which_the_change_from_the_perfect_film_eV": -0.78, "shift_with_the_hole_eV": {"r²SCAN": -0.84, "LAK": -0.84, "HSE06": -0.9}}, {"line": "Zn 2p of atom 45", "is": "a metal with a share of the trapped electrons", "neighbours": "O at 1.95 and 1.99 Å; nearest metal Zn at 2.39 Å", "from_the_defect_Å": 1.36, "in_the_perfect_film": "O at 1.96, 1.98, 2.02 and 2.10 Å; nearest metal Zn at 2.87 Å", "moved_from_there_Å": 0.77, "s_electrons_gained_in_r²SCAN": 0.18, "initial-state_shift_in_r²SCAN_eV": 1.38, "of_which_the_change_from_the_perfect_film_eV": 0.79, "shift_with_the_hole_eV": {"r²SCAN": 0.68, "LAK": 0.62, "HSE06": 0.67}}], "other_atoms_within_4_Å": {"columns": "the atom (and its neighbours), its distance from the defect in Å, its initial-state shift in r²SCAN, and the change in that from the perfect film, in eV", "rows": ["Zn 30 (3 O) 1.90 0.56 0.01", "Zn 66 (3 O, was 4 O) 1.92 0.43 0.55", "O 131 (Zn4) 2.76 0.39 0.31", "O 74 (GaZn2) 2.96 -0.28 -0.15", "O 123 (Zn4) 3.03 -0.05 -0.11", "O 101 (GaZn3) 3.18 0.39 -0.06", "O 103 (GaZn2) 3.26 -0.25 -0.21", "O 116 (Zn4) 3.27 0.11 -0.51", "O 87 (GaZn3) 3.28 -0.24 0.00", "Ga 11 (4 O) 3.31 -0.37 -0.06", "Zn 21 (4 O, was 5 O) 3.46 0.49 0.10", "Zn 47 (4 O) 3.47 -0.14 -0.32", "O 146 (GaZn3) 3.57 -0.30 -0.14", "O 111 (Zn4, was Zn3) 3.64 -0.71 0.01", "Zn 16 (3 O) 3.73 0.88 -0.14", "Zn 15 (4 O) 3.76 0.15 0.02", "Zn 61 (5 O) 3.78 -0.30 -0.17", "Zn 56 (4 O) 3.79 -0.06 -0.19"]}, "initial-state_shifts_in_r²SCAN_of_the_cell's_77_O": {"mean_change_from_the_perfect_film_of_the_10_within_4_Å_eV": -0.17, "greatest_eV": {"here": 0.99, "at_the_same_sites_in_the_perfect_film": 1.13}, "number_over_+0.8_eV": {"here": 2, "at_the_same_sites_in_the_perfect_film": 1}}, "mean_seconds_for_one_hole_on_16_vCPUs,_with_the_last_two_starting_from_r²SCAN's_orbitals": {"the start in PBEsol": 160, "r²SCAN": 203, "LAK": 256, "HSE06": 1921}, "run_times": ["r²SCAN ground state, with core levels and field gradients, in VASP, 2 runs (149 to 150 atoms): 291 to 602 s each on 16 vCPUs (AMD EPYC, Intel Xeon).", "single points with a core hole in r²SCAN, then LAK, then HSE06, in VASP, 2 runs (149 atoms): 2,268 to 2,815 s each on 16 vCPUs (AMD EPYC, Intel Xeon).", "LAK ground state, with core levels and field gradients, in VASP (149 atoms): 655 s on 16 vCPUs (AMD EPYC).", "HSE06 ground state, with core levels and field gradients, in VASP (149 atoms): 2,579 s on 16 vCPUs (AMD EPYC)."]}